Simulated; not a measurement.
{"series": "NiCp(NO)* → Ni(NO)* + (Cp)* (Cp is cyclopentadienyl, C5H5) on NiSi₂(111)", "what_changes": "the layer that covers the face", "about": "These values are gathered from the members' own records, and the series may have further members that aren't given here. A pair of members is compared in the methods that have both. The methods disagree on it if two put it in opposite orders, each by more than any stated margin, and it's otherwise too close to tell if one is within that margin. Signs are counted likewise. A percentage is null where the mean size is within the margin. Agreement between methods doesn't show that they're right.", "quantities": [{"quantity": "the top above the free molecule, in eV", "methods_and_checks": ["Plane-wave PAW DFT. rev-vdW-DF2 made the structures and vibrations, from starts that learned potentials proposed, and r²SCAN+rVV10, optB88-vdW and RPBE are single points on those structures. optB88-vdW is close kin to rev-vdW-DF2, so their agreement shows little. RPBE has no dispersion, so it binds large fragments too weakly, to the slab and to each other. A star marks what is adsorbed. Energies are electronic, with no zero-point energy unless they say so. PET-MAD ran with D3 dispersion. A covered cell keeps its whole layer, and no barrier to getting through that is counted. Against 15 barriers of small molecules on Ru, Rh, Ir and NiAl, derived from measurements (three are those of functionals that match molecular beams, one of them RPBE), the mean absolute error was 0.41 eV (46% of the mean size) in rev-vdW-DF2, 0.50 (55%) in r²SCAN+rVV10, 0.35 (39%) in optB88-vdW and 0.16 (18%) in RPBE. On average rev-vdW-DF2 put the 7 from the gas 0.56 eV (77%) too low, the 5 splittings on the surface 0.29 eV (31%) too low and the 3 recombinations 0.28 eV (22%) too high. In rev-vdW-DF2, 29 differences between them of over 0.2 eV (0.87 on average) were 58% off, and 86% had the right sign. So rev-vdW-DF2 missed our pass mark (0.2 eV and 25%, with differences under 50% off and 85% right in sign). RPBE met it. Trends between faces are barely tested. No measured case had a halogen, a precursor or a large ligand, or was on Mo or a silicide. That check is of clean faces. Among spectators only two values were checked, water's binding among O on Ru and CO's barrier to burning among O on Rh (with 0.44 of a layer, against the measured 0.5), and the mean absolute error was 0.18 eV (20% of the mean size) in rev-vdW-DF2, 0.33 (37%) in r²SCAN+rVV10, 0.18 (21%) in optB88-vdW and 0.27 (30%) in RPBE. These are too few for a pass."], "members": [{"member": "none", "rev-vdW-DF2": -1.31, "r²SCAN+rVV10": -1.46, "optB88-vdW": -1.43, "RPBE": -0.02}, {"member": "N(CH3)2*, 3 in the cell, or 2.6 a nm²", "rev-vdW-DF2": -0.89, "r²SCAN+rVV10": -1.04, "optB88-vdW": -1.06, "RPBE": 1.13}, {"member": "CH3*, 6 in the cell, or 5.2 a nm²", "rev-vdW-DF2": 0.11, "r²SCAN+rVV10": -0.01, "optB88-vdW": -0.03, "RPBE": 2.04}, {"member": "I*, 6 in the cell, or 5.2 a nm²", "note": "Its own record lists doubts.", "r²SCAN+rVV10": -0.17, "RPBE": 2.06}, {"member": "Cl*, 9 in the cell, or 7.8 a nm²", "note": "On the lowest proposed path DFT couldn't converge this step's saddle, so the barrier is only an estimate, which may be too high or too low. Its own record lists doubts. ", "r²SCAN+rVV10": 0.84, "optB88-vdW": 0.42, "RPBE": 3.14}, {"member": "Ni*, 18 in the cell, or 15.6 a nm²", "note": "Its own record lists doubts.", "rev-vdW-DF2": -2.04, "r²SCAN+rVV10": -2.48, "optB88-vdW": -1.88, "RPBE": -0.2}, {"member": "Si*, 18 in the cell, or 15.6 a nm²", "note": "On the lowest proposed path DFT couldn't converge this step's saddle, so the barrier is only an estimate, which may be too high or too low. Its own record lists doubts.", "rev-vdW-DF2": -0.32, "r²SCAN+rVV10": -0.37, "optB88-vdW": -0.51, "RPBE": 1.1}]}]}